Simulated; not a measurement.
{"formula": "Sc3Pd3In2Sn", "space_group": "Amm2", "property": "relaxed structure and formation energy", "method": {"name": "r²SCAN", "program": "dft", "known_error": "On alloys and other crystals with few anions or none in our tests, it missed measured formation enthalpies by 0.05 eV per atom and volumes by 1.5% on average. Its competing phases and elements may have used any of our builds. Put on one zero, their energies agreed within 0.13 meV per atom in nine of ten, but about one magnetic run in fifty ended in another state."}, "notes": ["A learned potential took the relaxation's first steps, and DFT finished it. No distortion of lower symmetry was looked for, except any that an order of spins or orbitals brings, so the crystal may be unstable against one.", "The values with spin–orbit coupling rest on a further run, with no atom moved. All the others leave it out.", "The hull is built from a list of measured and predicted phases of these elements, in the same method. Most of those were relaxed by a learned potential and then loosely by DFT, which in a few left the potential's cell as it was.", "In our tests the cohesive energies of 22 transition metals missed by 0.4 eV per atom on average, and a compound carries its elements' errors in proportion.", "The states at the Fermi level are averaged over about 0.1 eV.", "A label such as Sc1 counts that element's sites, in the structure's order.", "Our list of phases has no other structure of this formula, so none was compared.", "r²SCAN puts grey tin, the reference for Sn, about 0.1 eV per atom too far below white tin, the metal (against the real difference in Mehl et al., arXiv:2010.07168). So a metal's formation energy can be about 0.1 eV too high for each Sn atom, as our fit to measured intermetallics also finds, with a wide scatter. That changes its energy above the hull only where elemental Sn is a competing phase."], "structure": {"cell": {"a": 3.432, "b": 13.181, "c": 7.679}, "sites": [["Sc", "2a", 0, 0, 0], ["Sc", "4d", 0, 0.1993, 0.4147], ["Pd", "2a", 0, 0, 0.6027], ["Pd", "4e", 0.5, 0.1657, 0.1104], ["In", "4e", 0.5, 0.1378, 0.7487], ["Sn", "2b", 0.5, 0, 0.3325]], "relaxed_in": "r²SCAN", "before_relaxation": {"source": "a guess, made by putting other elements into another crystal's structure, and relaxing or resizing it with learned potentials", "space_group": "Amm2", "cell": {"a": 3.462, "b": 13.101, "c": 7.668}, "sites": [["Sc", "2a", 0, 0, 0], ["Sc", "4d", 0, 0.1996, 0.4093], ["Pd", "2a", 0, 0, 0.5979], ["Pd", "4e", 0.5, 0.1662, 0.106], ["In", "4e", 0.5, 0.1363, 0.7447], ["Sn", "2b", 0.5, 0, 0.33]]}}, "values": {"formation_energy_eV_per_atom": -0.846, "energy_above_hull_meV_per_atom": 0, "cohesive_energy_eV_per_atom": 4.45, "band_gap_eV": 0.0, "states_at_fermi_level_per_eV_per_atom": 0.45, "unenhanced_sommerfeld_coefficient_mJ_per_K2_per_mol_of_atoms": 1.07, "density_g_per_cm3": 7.67, "volume_Å3_per_atom": 19.3, "magnetic_order": "none", "formation_energy_with_spin_orbit_eV_per_atom": -0.846, "band_gap_with_spin_orbit_eV": 0.0, "states_at_fermi_level_with_spin_orbit_per_eV_per_atom": 0.45, "dimensions_of_bonding": 3, "is_polar": true, "nearest_neighbours_Å": {"Pd–Sn": 2.69, "Pd–In": 2.74, "Sc–Pd": 2.89}, "neighbours": {"Sc1": "5 Pd (4 at 2.90 and 1 at 3.05 Å), 2 Sn at 3.08 Å, 4 In at 3.16 Å and 2 Sc at 3.43 Å", "Sc2": "5 Pd (2 at 2.89, 2 at 2.93 and 1 at 3.00 Å), 4 In (2 at 3.03 and 2 at 3.19 Å), 2 Sn at 3.20 Å and 2 Sc at 3.43 Å", "Pd1": "2 Sn at 2.69 Å, 4 In at 2.74 Å and 3 Sc (2 at 3.00 and 1 at 3.05 Å)", "Pd2": "1 Sn at 2.77 Å, 2 In at 2.80 Å, 6 Sc (2 at 2.89, 2 at 2.90 and 2 at 2.93 Å) and 2 Pd at 3.43 Å", "In": "4 Pd (2 at 2.74 and 2 at 2.80 Å), 6 Sc (2 at 3.03, 2 at 3.16 and 2 at 3.19 Å) and 2 In at 3.43 Å", "Sn": "4 Pd (2 at 2.69 and 2 at 2.77 Å), 6 Sc (2 at 3.08 and 4 at 3.20 Å) and 2 Sn at 3.43 Å"}, "shortest_distances_of_other_pairs_Å": {"In–Sn": 3.68}, "lowest_mixture_of_other_formulas": [{"formula": "ScPdIn", "space_group": "P-62m", "share_of_atoms": 0.667, "formation_energy_eV_per_atom": -0.814, "structure_is_by_analogy": true}, {"formula": "ScPdSn", "space_group": "P-62c", "share_of_atoms": 0.333, "formation_energy_eV_per_atom": -0.879, "structure_is_from": "the Materials Project"}], "energy_above_that_mixture_meV_per_atom": -11}, "notes_on_the_results": {"notes": ["The formation energy is relative to hcp Sc (ferromagnetic in r²SCAN, unlike the real metal; the moments lower that metal by about 40 meV per Sc atom), fcc Pd (ferromagnetic in r²SCAN, unlike the real metal; the moments lower that metal by about 10 meV per Pd atom), tetragonal In and grey Sn.", "The relaxed crystal is itself among the listed phases, one built by analogy with a form of Ce₃Pd₃In₂Sn.", "No lower state came from starting with parallel or opposed spins."]}, "run_times": {"relaxation_and_ground_state": ["The learned potential PET-MAD, first guess at the structure, which DFT may not use (9 atoms): 10 s on 4 vCPUs (Intel Xeon).", "r²SCAN single point, 9 runs (9 atoms): from 13 s (180 k-points, light settings) to 45 s (180 k-points, spin-polarised, light settings) on 4 vCPUs (AMD EPYC), summing to 3.8 min.", "r²SCAN single point, 3 runs (18 atoms, spin-polarised, light settings): from 21 s (90 k-points) to 24 s (120 k-points) on 16 vCPUs (AMD EPYC), summing to 69 s.", "r²SCAN relaxation, 2 runs (9 atoms, 5 steps): 15 s (210 k-points) and 18 s (528 k-points) on 16 vCPUs (AMD EPYC).", "r²SCAN single point with band energies (9 atoms, 240 k-points, bands at 226 k-points): 16 s on 16 vCPUs (AMD EPYC).", "r²SCAN single point with density of states (9 atoms, 144 k-points, 1,152-point k-mesh for the density of states): 11 s on 16 vCPUs (AMD EPYC).", "r²SCAN+SOC single point with density of states (9 atoms, 144 k-points, 1,152-point k-mesh for the density of states): 49 s on 16 vCPUs (AMD EPYC).", "Together these used 63 vCPU-minutes."]}}